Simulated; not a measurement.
{"formula": "SrHgBr4", "space_group": "I4_1/a", "property": "band gap", "method": {"name": "HSE06, without phonons or spin–orbit coupling, but for the values that name the coupling", "program": "dft", "known_error": "In our tests on 150 semiconductors to which it gave 1 to 4 eV, HSE06 missed the measured gap by 0.3 eV on average, and was up to about 1 eV too narrow in ionic ones."}, "notes": ["The change that spin–orbit coupling makes to the gap is from HSE06 made self-consistent with it.", "In our tests on 16 gaps under 4 eV, HSE06 with the coupling was 0.2 eV narrower than measured on average, and it can be 1 eV narrower in an ionic crystal."], "values": {"band_gap_eV": 3.33, "gap_type": "direct", "valence_top_at": "Γ", "conduction_bottom_at": "Γ", "least_direct_gap_eV": 3.33, "band_gap_with_spin_orbit_eV": 3.17, "least_direct_gap_with_spin_orbit_eV": 3.17}, "structure": {"origin_choice": 2, "cell": {"a": 7.097, "c": 15.172}, "sites": [["Sr", "4a", 0, 0.25, 0.125], ["Hg", "4b", 0, 0.25, 0.625], ["Br", "16f", 0.1783, 0.019, 0.2868]], "relaxed_in": "r²SCAN+rVV10", "starting_structure": "a calculated one, made by putting other elements into a structure from the Materials Project or the Crystallography Open Database and relaxing it with the learned potential PET-OMat"}, "ground_state": {"method": "r²SCAN+rVV10", "program": "dft", "energy_above_hull_meV_per_atom": 22, "band_gap_eV": 2.62, "band_gap_with_spin_orbit_eV": 2.49, "magnetic_order": "none"}, "run_times": {"this_property": ["HSE06 single point with band energies (12 atoms, 32 k-points, bands at 5 k-points): 60 s on 16 vCPUs (Intel Xeon).", "HSE06 single point (12 atoms, 16 k-points): 7 s on 16 vCPUs (AMD EPYC).", "HSE06+SOC single point (12 atoms, 16 k-points): 62 s on 16 vCPUs (Intel Xeon).", "Together these used 34 vCPU-minutes."]}}